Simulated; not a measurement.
{"formula": "La3Au2Sn4", "space_group": "C2/m", "property": "Mössbauer parameters", "of": {"nucleus": "197Au"}, "method": {"name": "r²SCAN", "program": "dft", "known_error": "Those of linear gold(I) were 11 to 38% too small, and those of square-planar gold(III) up to 1.9 mm/s off, most of all where the measured one is near zero."}, "notes": ["Spin–orbit coupling is left out, which can move the gradients at and beside Au and Sn. In our tests it moved some heavy elements' by next to nothing, and Bi's in Bi₂Se₃ by over half.", "The line was fitted to shifts from −1.47 to +2.45 mm/s, so one outside that range may be further off."], "caution": "The crystal's structure or ground state is in some doubt; see the notes after the results.", "structure": {"cell": {"a": 12.025, "b": 4.694, "c": 9.204, "beta": 102.75}, "sites": [["La", "2a", 0, 0, 0], ["La", "4i", 0.3321, 0, 0.3372], ["Au", "4i", 0.3654, 0, 0.6931], ["Sn", "4i", 0.0441, 0, 0.3688], ["Sn", "4i", 0.3031, 0, 0.9576]], "relaxed_in": "r²SCAN", "starting_structure": "a calculated one from the Alexandria database"}, "values": {"sites": {"Au": {"isomer_shift_mm_per_s": null, "quadrupole_splitting_mm_per_s": 2.31, "Vzz_1e21_V_per_m2": 21.5, "asymmetry": 0.3, "Vzz_axis": "at 74° to its shortest bond (to Sn)"}}}, "ground_state": {"method": "r²SCAN", "program": "dft", "energy_above_hull_meV_per_atom": 26, "magnetic_order": "none"}, "notes_on_the_results": {"notes": ["The parameters are for atoms at rest. Velocities are for the γ ray of 77.3 keV. The splitting has the sign of eQVzz, for the ground level's tabulated quadrupole moment Q of +547 mb (Stone, IAEA, INDC(NDS)-0833, 2021).", "At Au the isomer shift comes out as +3.82 mm/s.", "By Löwdin's projections in the DFT code, Au's d orbitals hold 9.60 electrons, and dxy + dx²−y² − (dxz + dyz)/2 − dz² is −0.07, with z along the axis of Vzz. These counts move charge from anions to cations, so they compare only between sites with like neighbours, and to about 0.03 electron. A positive imbalance makes Vzz more positive, but uneven p orbitals, which aren't counted, often outweigh it.", "The isomer shift is against a source in Pt, from the density at the nucleus by a straight line that is fitted to the measured shifts of 12 sites. It misses those by nearly a fifth of their range, so the shift isn't given as a value.", "The remaining notes are on the crystal's structure and ground state.", "The crystal's relaxation moved far from the starting structure."]}, "run_times": {"this_property": ["r²SCAN single point with electric field gradients (9 atoms, 1,620 k-points): 70 s on 16 vCPUs (Intel Xeon).", "r²SCAN single point with electric field gradients on a coarser k-mesh as a check (9 atoms, 768 k-points): 2.9 min on 4 vCPUs (Intel Xeon).", "r²SCAN single point (9 atoms, 384 k-points): 35 s on 16 vCPUs (Intel Xeon).", "Together these used 40 vCPU-minutes."]}}